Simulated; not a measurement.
{"film": "RhAl", "face": "RhAl(110)", "precursor": "RhF6", "co_reactants": ["Al(CH3)3", "H2"], "about": "A calculated cycle of thermal atomic layer deposition (ALD), in growth on one face of the film itself, so it says nothing of nucleation on another material. Its values are calculated, and use a measurement only where they say so. The precursor and the process may never have been tried, and volatility wasn't calculated. * marks an adsorbed species, (g) a gas and (s) a solid. Formulas show which atoms are joined, and no multiple bonds.", "caveat": "In rev-vdW-DF2's tests of this slab with Cl, CO and an adatom, a finer k-mesh than the energies' moved an energy of adsorption by up to 0.04 eV (2.3%), a wider cell (where the site was the same) by 0.009 eV (0.5%), and more held layers by 0.06 eV (3.7%), where the percentages are of those energies' mean size.", "series": ["Thermal ALD on RhAl(110) with Al(CH3)3 and then H2, in which the metal's precursor changes", "Thermal ALD on RhAl(110) from RhF6, in which the co-reactant changes", "Thermal ALD from RhF6 and Al(CH3)3 and then H2, in which the film or its face changes"], "conditions": "Single Al(CH3)3 units are in equilibrium with larger molecules, which are taken to land as such units with no barrier.", "method": {"slab": "The slab was cut from the crystal at rev-vdW-DF2's lattice (a = 2.990 Å), and is 6.4 Å thick, with its lowest 50% of atoms held and Al and Rh outermost. In rev-vdW-DF2 it had the lowest surface energy of 8 endings of 5 low-index faces that aren't polar, each in its smallest cell, at chemical potentials midway between those of the film's equilibria with its two neighbouring solids.", "dft": "Plane-wave PAW DFT in our DFT code. Each adsorbed fragment and each step was calculated alone on a slab about 11 to 14 Å wide. Learned potentials proposed poses and paths, and rev-vdW-DF2 gave the structures and the adsorbates' harmonic vibrations. r²SCAN+rVV10, optB88-vdW and RPBE are single points on those. optB88-vdW is close kin to rev-vdW-DF2, so their agreement shows little. RPBE has no dispersion, and can leave a molecule unbound on those structures, which acts as a false barrier to its landing, so its kinetics means little for bulky precursors.", "network": "The steps were listed by rule: the loss of each ligand, the scissions of small fragments, chosen transfers of H and of ligands, and the ways to volatile products. A step outside that list may be faster. A metal complex or silane that any of our cycles doses is taken only in the pose in which it lands, even where a step makes it on the face. Some have a form that is lower by 0.2 to about 2 eV, so such a step can be far too slow. No step here joins C* to C2*, which can matter. The co-reactant by itself runs on all this cycle's steps, which depend on the precursor's ligands, so its own deposit, and whether growth counts as self-limited, can differ greatly between cycles on one face.", "rates": "Harmonic transition-state theory, on the adsorbates' own modes less a saddle's lowest, with those under 50 cm⁻¹ raised to that, and ideal gases with their full entropy. There's no tunnelling, and equivalent paths count once. Diffusion and a molecule's landing in its adsorbed state are assumed to have no barrier. An atom joins or leaves a solid, with no barrier, as a bare adatom. On a flat face a lone one usually lies well above the solid, so the last ligand may leave more easily at a real step or island. A metal atom can also do so with one of the face's O, as at a kink, and in a further run with one halogen. Either can give etching, which may or may not be real. Where DFT's layers of a compound film's own elements, or of Al or Zn, gather into islands, atoms also pass straight between those and the solids, which can speed etching as well as growth, though a step's values are a lone adatom's. Other atoms first have to leave theirs.", "simulation": "Our own mean-field rate equations, with 15 sites a nm² and nothing fitted to measurements, ran from the clean face for up to 100 cycles. Residues can go on building up for thousands, so even a growth that isn't marked as still changing may later fall, or stop. By-products never return, one with a metal, Si or B but no C or H leaves no faster than its vapour pressure in that functional allows (where it isn't also a reactant, and the calculated solids and 100 Pa of O2 can make it up; RPBE's is often many powers of ten above the others', and can give false etching), and the face keeps its structure. In a cycle, residues stay on top and block the face, and a solid that their chemical potentials favour is only noted. The precursor was also run by itself, on the steps that all its cycles on this face share, and once more with its metal's carbides, nitrides, oxides and phosphides free to grow and one atomic layer of the film within reach. Any carbon of its own can also become graphite, with no barrier, in a third such run, and in no other. In those three its own O, and its N except on a nitride, are crowded as its other fragments are. No other solid has a surface of its own, so the model can miss the growth of an oxide that ends a real window. The cycles ended sooner only where they repeated exactly, or were very slow to integrate. Any others are marked as still changing if their deposit varied by over 5% plus 0.005 atoms a nm² in the last 30, unless they swing. A swing's mean can depend on the time steps. The metal and each calculated compound of the film's two elements can grow, with no barrier to nucleation or to mixing, though a bare metal atom reaches a compound only through its pure solid, and one atomic layer of the earlier film can react in each cycle, or in the whole of a reactant's run by itself. Many windows rest on that depth. Bare foreign adatoms that are under 1e-20 a site name no solid, unless the face also holds islands of them, or bare carbon chains.", "crowding": "A fragment's binding weakens as in DFT's layers of it, or of one with the same two or more atoms other than H, and steeply beyond the densest, which a small cell can make too sharp for a large ligand. Any other, and NH3, is raised by the layer's spreading pressure times its van der Waals footprint, and if it's volatile by at most its binding. Any attraction in DFT's layers is left out, unless single atoms gather into islands. A gas with a calculated vapour pressure counts as volatile above 1e-4 Pa, a sharp switch that can itself start or stop the growth. Only this cycle's own layers lend their curves, so another cycle on this face may crowd the same fragment differently. A molecule that may lie on top of the layer takes almost no room, so one that evaporates slowly can pile up past a layer. A metal complex's saddle is raised as its reactants are, and any other by the mean of its two sides. There are no hydrogen bonds between unlike species, so NH3 and H2O are hindered too much. In 5678 of our rev-vdW-DF2 calculations of a fragment or a saddle in a layer of another, made after this rule was chosen, the mean rise was 0.52 eV, and 0.80 eV by this rule, whose mean error was 0.50 eV (77% of the rises' mean size). 40% of those layers were of O, CO, Cl or F, and 75% on pure metals. A full layer can jam, since a step's products need their whole size in it, which can give a false lack of growth. Growth can be very sensitive to those sizes: making one residue 7% smaller cut one cycle's a hundredfold, and giving fragments that differ only in H their own sizes, in place of one, moved some onsets by over 200 K, in several functionals alike. The model also assumes that H crowds only H, that bare metal atoms crowd only each other, that a co-reactant's own O, N, halogen, Si, B, Al or Zn species crowd only each other (but for O beside a halide or oxide precursor), and that all the rest crowd each other. In DFT's layers those groups do crowd each other. The assumption stands in for a real layer's defects and for reactions on top of it, so the groups' amounts can add up to more than a real face holds. One further run has a single group."}, "checks_against_measurements": ["This model missed our pass mark against published processes (70% of each outcome right, and temperatures within 50 K, better than guessing their median and 75% in order). So did an earlier version, whose cases guided its changes. It ran at its own doses, on flat faces, and is fitted to no case, but wasn't built blind to any. Growth counted, self-limited or not, at any temperature that the paper tried, unless one foreign solid stayed favoured. The figures are rev-vdW-DF2's. Its new cases are too few for a pass. Of 6 processes that grew the metal, it grew it in 3, but all of those are just old cases with one more dose. In 6 that grew an oxide or a nitride, it grew no metal, but nothing else either. For 7 precursors, its temperatures of decomposition were a mean 219 K from the published ones (42% of the absolute temperature; +162 K with its sign), or 120 K (23%; +40 K) if their carbon can become graphite, against 85 K for guessing their median. Many of the published ones are only upper bounds, and one is disputed. On the old cases, which are no test of the changes, it grew the metal in 19 of the 24 that did (RPBE in 4, and rev-vdW-DF2 in 2 if every adsorbate crowds every other), and wrongly in 3 of the 11 that didn't. It was off by 78 K (16%; +58 K) in 18 lowest reported temperatures of growth, against 47 K for guessing, and by 267 K (50%; +255 K) in 8 of decomposition, or 126 K (24%; +37 K) with graphite, against 86 K. Temperatures outside 50 to 650 °C count as those ends, and without graphite 9 of the 15 precursors didn't decompose below 650 °C. Most of the processes that grew the metal burn the ligands of Ru, Rh or Ir, and none confirms the model's growth from a chloride, or of a silicide or an aluminide.", "Against the tabulated enthalpies of 26 whole reactions of 12 precursors (halides, carbonyls and RuO₄), for each molecule of precursor, the mean absolute error was 1.57 eV (47% of the mean size) in rev-vdW-DF2, 1.59 (47%) in r²SCAN+rVV10, 1.94 (57%) in optB88-vdW and 1.76 (52%) in RPBE. Every one was too far uphill in every method, so the methods' spread doesn't show this error. VASP repeated three of them in all but RPBE, and was a further 0.05 to 0.36 eV uphill (2% to 13% of the error). In rev-vdW-DF2, 93 differences between them of over 0.3 eV (5.1 on average) were 15% off, and 95% had the right sign. So rev-vdW-DF2 missed our pass mark (0.5 eV and 15%). For 3 that burn two precursors' ligands, the mean absolute error was 5.53 eV (8.9% of the mean size) in rev-vdW-DF2, 4.46 (7.1%) in r²SCAN+rVV10, 5.67 (9.1%) in optB88-vdW and 4.88 (7.8%) in RPBE. So rev-vdW-DF2 missed our pass mark (the same).", "Against 15 barriers of small molecules on Ru, Rh, Ir and NiAl, derived from measurements (three are those of functionals that match molecular beams, one of them RPBE), the mean absolute error was 0.41 eV (46% of the mean size) in rev-vdW-DF2, 0.50 (55%) in r²SCAN+rVV10, 0.35 (39%) in optB88-vdW and 0.16 (18%) in RPBE. On average rev-vdW-DF2 put the 7 from the gas 0.56 eV (77%) too low, the 5 splittings on the surface 0.29 eV (31%) too low and the 3 recombinations 0.28 eV (22%) too high. In rev-vdW-DF2, 29 differences between them of over 0.2 eV (0.87 on average) were 58% off, and 86% had the right sign. So rev-vdW-DF2 missed our pass mark (0.2 eV and 25%, with differences under 50% off and 85% right in sign). RPBE met it. Trends between faces are barely tested. No measured case had a halogen, a precursor or a large ligand, or was on Mo or a silicide.", "Against 9 binding energies of H, O and small molecules on Ru, Rh and Ir, derived from measurements, the mean absolute error was 0.33 eV (29% of the mean size) in rev-vdW-DF2, 0.49 (43%) in r²SCAN+rVV10, 0.33 (29%) in optB88-vdW and 0.29 (25%) in RPBE. In rev-vdW-DF2, all of them were too strong. RPBE's error is mostly that of NH₃ and two alkanes, which it binds too weakly or not at all. So rev-vdW-DF2 missed our pass mark (0.2 eV and 25%, with differences under 50% off and 85% right in sign). Trends between faces are barely tested. No measured case had a halogen, a precursor or a large ligand, or was on Mo or a compound."], "this_network": {"fragments": 49, "steps": {"with a saddle": 63, "with no saddle on their lowest proposed path": 3, "with an estimated top": 8, "dropped, since a fragment of theirs falls apart by itself": 2, "left out for want of a value": 1}, "layers": 11, "left_out": ["Rh(CH3)F5* + H* → RhF5* + CH4*"]}, "how_steps_are_given": "Each functional's list is the reaction energy and the barrier (electronic, in eV), and log10 of the rate constant per second at 200, 300 and 400 °C. All are for the bare face, and count from reactants that lie apart, so crowding changes them. A rate is the constant times each reactant's coverage, and a landing's is for one site at its dose's pressure. The bonds and the prefactor are rev-vdW-DF2's, and the prefactor goes with the electronic barrier at 300 °C. The lists of fastest steps rank only scissions, chosen transfers and desorption, and not additions or most other reverse steps, which may be faster.", "cycle": {"simulation": "rev-vdW-DF2's at 225 °C", "outcome": "self-limited growth", "its last cycle's balance for each Rh atom, to two figures, without traces but with side reactions, which an endless supply of gas can make huge": "5.1 RhF6(g) + 9.2 Al(CH3)3(g) → RhAl(s) + 3.4 RhF5(g) + 5.9 Al(CH3)2F(g) + 0.72 RhF4(g) + 2.3 Al(CH3)F2(g) + 1.9 C2H4(g) + 1.2 C2H2(g) + 0.96 H2(g) + 0.79 CH3(g) + 6.5 CH4(g) + 0.3 HF(g)", "doubt": "For its gases to leave at 225 °C, the model's crowding has to weaken their binding: RhF5's by at least 5.4 eV and RhF4's by at least 4.5 eV. On a real face they may stay, or react in another way.", "route": "One closed route along that cycle's net flows, for one unit of RhAl. Others run beside it, so its net reaction needn't be the balance.", "net": {"reaction": "RhF6(g) + 7 Al(CH3)3(g) + 5/2 H2(g) → RhAl(s) + 6 Al(CH3)2F(g) + C2H4(g) + 7 CH4(g)", "electronic energy, and free energy at 200, 300 and 400 °C with each gas at 1 bar, in eV": {"rev-vdW-DF2": [-21.72, -22.98, -23.33, -23.66], "r²SCAN+rVV10": [-22.21, -23.47, -23.82, -24.15], "optB88-vdW": [-21.54, -22.8, -23.15, -23.48], "RPBE": [-21.56, -22.82, -23.17, -23.5]}, "agreement": "The functionals agree on the sign at 300 °C, where they differ by up to 0.67 eV, or 3% of its mean size.", "by_other_methods": {"about": "Enthalpy at 298 K, partly from measurement. The gases and the solid's free atoms are in each method, in Gaussians, with rev-vdW-DF2's vibrations. The atoms condense by their elements' measured enthalpies of sublimation (CRC Handbook, 2000), and a compound forms from its elements in rev-vdW-DF2. It has no spin–orbit coupling, whose lowering of a heavy atom would put deposition further downhill. No rate or simulation uses it. Against the tabulated enthalpies of 12 reductions of gaseous halides and oxides by H₂, the mean absolute error was 0.46 eV (20% of the mean size) in ωB97M-V, 0.55 (23%) in ωB97M(2) and 0.35 (15%) in CCSD(T). So ωB97M-V missed our pass mark (0.5 eV and 15%). On the 26 reactions by which the slabs' methods were checked, the mean absolute error was 0.72 eV (21% of the mean size) in ωB97M-V, 0.85 (25%) in ωB97M(2) and 0.32 (9.4%) in CCSD(T). On the 3 that burn ligands, the mean absolute error was 1.68 eV (2.7% of the mean size) in ωB97M-V, 1.68 (2.7%) in ωB97M(2) and 0.32 (2.1%) in CCSD(T) (on the 1 that gave a value). No scored case had Rh or Ir.", "enthalpy_at_25_°C_eV": {"CCSD(T)": -24.82, "ωB97M-V": -24.27, "ωB97M(2)": -23.61}}}, "doses": [{"dose": "RhF6", "sum": "RhF6(g) → Rh(s) + 6 F*", "steps": [{"step": "RhF6(g) → RhF6*", "rev-vdW-DF2": [-5.4, 0.0, 3.7, 3.7, 3.7], "r²SCAN+rVV10": [-6.0, 0.0, 3.7, 3.7, 3.7], "optB88-vdW": [-5.74, 0.0, 3.7, 3.7, 3.7], "RPBE": [-4.34, 0.0, 3.7, 3.7, 3.7]}, {"step": "RhF6* → RhF5* + F*", "note": "Its lowest proposed path had no saddle. Any further barrier is the height of a pose on that path over the lowest one.", "rev-vdW-DF2": [-3.31, 0.0, 13.0, 13.1, 13.1], "r²SCAN+rVV10": [-3.48, 0.0, 13.0, 13.1, 13.1], "optB88-vdW": [-3.47, 0.0, 13.0, 13.1, 13.1], "RPBE": [-3.27, 0.0, 13.0, 13.1, 13.1], "log10_prefactor": 13.1}, {"step": "RhF5* → RhF4* + F*", "rev-vdW-DF2": [-1.76, 0.02, 12.4, 12.4, 12.5], "r²SCAN+rVV10": [-1.57, 0.08, 11.7, 11.8, 12.0], "optB88-vdW": [-1.79, 0.02, 12.3, 12.4, 12.4], "RPBE": [-1.5, 0.04, 12.2, 12.2, 12.3], "bonds_at_the_saddle": "Rh–F 2.70 Å", "log10_prefactor": 12.6}, {"step": "RhF4* → RhF3* + F*", "note": "In DFT further bonds parted beyond its top.", "rev-vdW-DF2": [9.1, 10.2, 10.9], "r²SCAN+rVV10": [0.67, 0.67, 7.4, 8.7, 9.7], "optB88-vdW": [0.63, 0.63, 7.8, 9.0, 9.9], "RPBE": [11.9, 12.3, 12.6], "bonds_at_the_saddle": "Rh–F 3.02 Å", "log10_prefactor": 14.6}, {"step": "RhF3* → RhF2* + F*", "rev-vdW-DF2": [-0.9, 7.5, 8.4, 9.1], "r²SCAN+rVV10": [-0.85, 0.3, 9.7, 10.2, 10.6], "optB88-vdW": [-0.99, 0.45, 8.2, 9.0, 9.5], "RPBE": [-0.88, 0.59, 6.6, 7.7, 8.5], "bonds_at_the_saddle": "Rh–F 2.15 Å", "log10_prefactor": 12.9}, {"step": "RhF2* → RhF* + F*", "note": "In DFT further bonds parted beyond its top.", "rev-vdW-DF2": [0.16, 0.46, 8.6, 9.5, 10.1], "r²SCAN+rVV10": [0.61, 7.0, 8.2, 8.9], "optB88-vdW": [0.19, 0.39, 9.4, 10.1, 10.6], "RPBE": [-0.01, 0.42, 9.1, 9.9, 10.4], "bonds_at_the_saddle": "Rh–F 2.41 Å", "log10_prefactor": 13.5}, {"step": "RhF* → Rh* + F*", "rev-vdW-DF2": [-0.54, 0.41, 8.3, 9.0, 9.6], "r²SCAN+rVV10": [-0.56, 0.35, 8.9, 9.5, 10.0], "optB88-vdW": [-0.63, 0.38, 8.6, 9.3, 9.8], "RPBE": [-0.52, 0.5, 7.3, 8.2, 8.9], "bonds_at_the_saddle": "Rh–F 2.50 Å", "log10_prefactor": 12.6}, {"step": "Rh* → Rh(s)", "reaction_energy_eV": {"rev-vdW-DF2": -1.04, "r²SCAN+rVV10": -1.07, "optB88-vdW": -0.93, "RPBE": -0.76}}]}, {"dose": "Al(CH3)3", "sum": "7 Al(CH3)3(g) + 6 F* → 6 Al(CH3)2F(g) + Al(CH3)* + 6 CH4(g) + C2*", "steps": [{"step": "Al(CH3)3(g) → Al(CH3)3*", "times": "7", "rev-vdW-DF2": [-1.47, 0.0, 5.0, 4.9, 4.9], "r²SCAN+rVV10": [-1.67, 0.0, 5.0, 4.9, 4.9], "optB88-vdW": [-1.43, 0.0, 5.0, 4.9, 4.9], "RPBE": [-0.42, 0.0, 3.9, 3.4, 3.0]}, {"step": "Al(CH3)3* → Al(CH3)2* + CH3*", "times": "7", "rev-vdW-DF2": [-0.13, 0.0, 13.0, 13.1, 13.1], "r²SCAN+rVV10": [-0.29, 0.0, 13.0, 13.1, 13.1], "optB88-vdW": [-0.01, 0.03, 12.8, 12.8, 12.8], "RPBE": [-0.05, 0.02, 12.9, 12.9, 12.9], "bonds_at_the_saddle": "Al–C 3.10 Å", "log10_prefactor": 13.1}, {"step": "Al(CH3)2* → Al(CH3)* + CH3*", "rev-vdW-DF2": [-0.3, 10.3, 10.7, 11.0], "r²SCAN+rVV10": [-0.35, 0.29, 9.8, 10.3, 10.7], "optB88-vdW": [0.2, 10.8, 11.2, 11.4], "RPBE": [-0.24, 10.3, 10.7, 11.0], "bonds_at_the_saddle": "Al–C 2.70 Å", "log10_prefactor": 12.9}, {"step": "Al(CH3)2* + F* → Al(CH3)2F*", "times": "6", "rev-vdW-DF2": [-0.85, 0.03, 12.7, 12.7, 12.8], "r²SCAN+rVV10": [-0.89, 0.16, 11.3, 11.5, 11.7], "optB88-vdW": [-0.85, 0.0, 13.0, 13.1, 13.1], "RPBE": [-0.71, 0.0, 13.0, 13.1, 13.1], "bonds_at_the_saddle": "Al–F 3.19 Å", "log10_prefactor": 13.0}, {"step": "Al(CH3)2F* → Al(CH3)2F(g)", "times": "6", "rev-vdW-DF2": [1.71, 1.71, 0.9, 3.9, 6.0], "r²SCAN+rVV10": [2.01, 2.01, -2.3, 1.3, 3.7], "optB88-vdW": [1.68, 1.68, 1.2, 4.2, 6.2], "RPBE": [0.74, 0.74, 11.3, 12.5, 13.1], "log10_prefactor": 18.9}, {"step": "CH3* → CH2* + H*", "times": "2", "rev-vdW-DF2": [0.26, 0.64, 7.1, 8.1, 8.9], "r²SCAN+rVV10": [0.29, 0.7, 6.5, 7.6, 8.4], "optB88-vdW": [0.32, 0.71, 6.4, 7.5, 8.4], "RPBE": [0.34, 0.7, 6.5, 7.7, 8.5], "bonds_at_the_saddle": "C–H 1.73 Å", "log10_prefactor": 13.8}, {"step": "CH2* → CH* + H*", "times": "2", "rev-vdW-DF2": [-0.01, 0.64, 7.3, 8.3, 9.0], "r²SCAN+rVV10": [-0.1, 0.7, 6.7, 7.8, 8.6], "optB88-vdW": [-0.03, 0.65, 7.2, 8.2, 9.0], "RPBE": [0.1, 0.74, 6.2, 7.5, 8.3], "bonds_at_the_saddle": "C–H 1.68 Å", "log10_prefactor": 13.9}, {"step": "2 CH* → C2H2*", "rev-vdW-DF2": [-1.41, 0.62, 6.2, 7.4, 8.2], "r²SCAN+rVV10": [-1.43, 0.71, 5.2, 6.5, 7.5], "optB88-vdW": [-1.29, 0.72, 5.1, 6.4, 7.4], "RPBE": [-1.54, 0.56, 6.8, 7.9, 8.6], "bonds_at_the_saddle": "C–C 2.29 Å", "log10_prefactor": 12.8}, {"step": "C2H2* → CHC* + H*", "rev-vdW-DF2": [0.45, 1.49, -0.3, 2.3, 4.1], "r²SCAN+rVV10": [0.45, 1.56, -1.1, 1.6, 3.5], "optB88-vdW": [0.48, 1.54, -0.9, 1.8, 3.7], "RPBE": [0.56, 1.53, -0.7, 1.9, 3.8], "bonds_at_the_saddle": "C–H 1.58 Å", "log10_prefactor": 15.4}, {"step": "CHC* → C2* + H*", "rev-vdW-DF2": [0.17, 1.2, 1.5, 3.6, 5.1], "r²SCAN+rVV10": [0.06, 1.19, 1.7, 3.7, 5.1], "optB88-vdW": [0.21, 1.26, 0.9, 3.1, 4.6], "RPBE": [1.27, 0.8, 3.0, 4.6], "bonds_at_the_saddle": "C–H 1.57 Å", "log10_prefactor": 14.2}, {"step": "CH3* + H* → CH4*", "times": "6", "rev-vdW-DF2": [-0.16, 0.65, 6.6, 7.9, 8.8], "r²SCAN+rVV10": [0.01, 0.78, 5.1, 6.7, 7.8], "optB88-vdW": [-0.31, 0.62, 6.9, 8.2, 9.1], "RPBE": [-0.58, 8.0, 9.1, 9.8], "bonds_at_the_saddle": "C–H 1.60 Å", "log10_prefactor": 13.6}, {"step": "CH4* → CH4(g)", "times": "6", "rev-vdW-DF2": [0.12, 0.12, 11.4, 11.4, 11.4], "r²SCAN+rVV10": [0.15, 0.15, 11.1, 11.2, 11.2], "optB88-vdW": [0.16, 0.16, 11.0, 11.1, 11.1], "RPBE": [-0.07, 0.0, 13.0, 13.1, 12.8], "log10_prefactor": 12.5}]}, {"dose": "H2", "sum": "Rh(s) + Al(CH3)* + 5/2 H2(g) + C2* → RhAl(s) + C2H4(g) + CH4(g)", "steps": [{"step": "H2(g) → H2*", "times": "5/2", "rev-vdW-DF2": [-0.52, 0.0, 5.8, 5.7, 5.7], "r²SCAN+rVV10": [-0.71, 0.0, 5.8, 5.7, 5.7], "optB88-vdW": [-0.41, 0.0, 5.8, 5.7, 5.7], "RPBE": [-0.3, 0.0, 5.8, 5.7, 5.7]}, {"step": "H2* → 2 H*", "times": "5/2", "rev-vdW-DF2": [-0.47, 0.01, 13.0, 13.1, 13.1], "r²SCAN+rVV10": [-0.49, 0.0, 13.0, 13.1, 13.1], "optB88-vdW": [-0.45, 0.03, 13.0, 13.1, 13.1], "RPBE": [-0.43, 0.02, 13.0, 13.1, 13.1], "bonds_at_the_saddle": "H–H 1.18 Å", "log10_prefactor": 13.2}, {"step": "Al(CH3)* + H* → AlH(CH3)*", "rev-vdW-DF2": [0.08, 0.11, 11.9, 12.2, 12.4], "r²SCAN+rVV10": [0.06, 0.1, 12.2, 12.4, 12.6], "optB88-vdW": [0.07, 0.1, 12.1, 12.4, 12.6], "RPBE": [0.06, 0.09, 12.2, 12.4, 12.6], "bonds_at_the_saddle": "Al–H 2.54 Å", "log10_prefactor": 13.2}, {"step": "AlH(CH3)* + H* → AlH2(CH3)*", "rev-vdW-DF2": [0.13, 0.15, 12.0, 12.3, 12.5], "r²SCAN+rVV10": [0.11, 0.14, 12.2, 12.4, 12.6], "optB88-vdW": [0.12, 0.15, 12.0, 12.3, 12.5], "RPBE": [0.11, 0.13, 12.2, 12.4, 12.6], "bonds_at_the_saddle": "Al–H 2.45 Å", "log10_prefactor": 13.6}, {"step": "AlH2(CH3)* → AlH2* + CH3*", "rev-vdW-DF2": [0.78, 1.17, -1.0, 1.1, 2.7], "r²SCAN+rVV10": [0.81, 1.27, -2.0, 0.3, 2.0], "optB88-vdW": [0.79, 1.11, -0.3, 1.7, 3.1], "RPBE": [1.04, 1.41, -3.5, -0.9, 0.9], "bonds_at_the_saddle": "Al–C 2.60 Å", "log10_prefactor": 11.5}, {"step": "AlH2* → AlH* + H*", "rev-vdW-DF2": [-0.07, 0.04, 13.0, 13.1, 13.1], "r²SCAN+rVV10": [-0.04, 0.05, 13.0, 13.0, 13.1], "optB88-vdW": [-0.05, 0.05, 13.0, 13.0, 13.1], "RPBE": [-0.04, 0.05, 13.0, 13.0, 13.1], "bonds_at_the_saddle": "Al–H 2.56 Å", "log10_prefactor": 13.4}, {"step": "AlH* → Al* + H*", "rev-vdW-DF2": [-0.04, 0.34, 9.8, 10.4, 10.8], "r²SCAN+rVV10": [-0.04, 0.37, 9.5, 10.2, 10.6], "optB88-vdW": [0.04, 0.42, 8.9, 9.7, 10.2], "RPBE": [0.12, 0.48, 8.3, 9.2, 9.8], "bonds_at_the_saddle": "Al–H 2.19 Å", "log10_prefactor": 13.4}, {"step": "C2* + H* → CHC*", "rev-vdW-DF2": [-0.17, 1.03, 2.5, 4.4, 5.8], "r²SCAN+rVV10": [-0.06, 1.13, 1.4, 3.5, 5.0], "optB88-vdW": [-0.21, 1.05, 2.2, 4.2, 5.6], "RPBE": [1.02, 2.5, 4.4, 5.8], "bonds_at_the_saddle": "C–H 1.57 Å", "log10_prefactor": 13.4}, {"step": "CHC* + H* → C2H2*", "rev-vdW-DF2": [-0.45, 1.03, 2.6, 4.6, 6.0], "r²SCAN+rVV10": [-0.45, 1.11, 1.9, 4.0, 5.4], "optB88-vdW": [-0.48, 1.06, 2.3, 4.3, 5.8], "RPBE": [-0.56, 0.97, 3.3, 5.1, 6.4], "bonds_at_the_saddle": "C–H 1.58 Å", "log10_prefactor": 13.7}, {"step": "C2H2* + H* → CH2CH*", "rev-vdW-DF2": [0.38, 1.08, 1.4, 3.4, 4.9], "r²SCAN+rVV10": [0.52, 1.22, -0.2, 2.1, 3.8], "optB88-vdW": [0.34, 1.05, 1.7, 3.7, 5.1], "RPBE": [0.27, 1.08, 1.4, 3.4, 4.9], "bonds_at_the_saddle": "C–H 1.61 Å", "log10_prefactor": 12.9}, {"step": "CH2CH* + H* → C2H4*", "rev-vdW-DF2": [-0.27, 0.45, 8.0, 8.9, 9.6], "r²SCAN+rVV10": [-0.22, 0.49, 7.6, 8.6, 9.3], "optB88-vdW": [-0.37, 0.46, 7.9, 8.8, 9.5], "RPBE": [-0.41, 0.45, 8.1, 9.0, 9.6], "bonds_at_the_saddle": "C–H 1.71 Å", "log10_prefactor": 12.9}, {"step": "C2H4* → C2H4(g)", "rev-vdW-DF2": [1.1, 1.1, 5.1, 6.9, 8.2], "r²SCAN+rVV10": [1.27, 1.27, 3.3, 5.5, 7.0], "optB88-vdW": [1.03, 1.03, 5.8, 7.6, 8.8], "RPBE": [0.45, 0.45, 12.0, 12.7, 13.1], "log10_prefactor": 16.6}, {"step": "CH3* + H* → CH4*", "values": "as above"}, {"step": "CH4* → CH4(g)", "values": "as above"}, {"step": "Rh(s) + Al* → RhAl(s)", "reaction_energy_eV": {"rev-vdW-DF2": -1.54, "r²SCAN+rVV10": -1.76, "optB88-vdW": -1.51, "RPBE": -1.76}}]}]}, "competing_reactions": {"fastest_steps_of_each_reactant_and_ligand": {"RhF6*": [{"step": "RhF6* + Al(CH3)2* → RhF5* + Al(CH3)2F*", "note": "Its top isn't a converged saddle, but is held where a learned potential's was.", "rev-vdW-DF2": [-4.16, 0.0, 13.0, 13.1, 13.1], "r²SCAN+rVV10": [-4.37, 0.0, 13.0, 13.1, 13.1], "optB88-vdW": [-4.32, 0.0, 13.0, 13.1, 13.1], "RPBE": [-3.98, 0.0, 13.0, 13.1, 13.1], "log10_prefactor": 13.1}, {"step": "RhF6* + Al(CH3)3* → Al(CH3)3F* + RhF5*", "note": "In DFT further bonds parted beyond its top.", "rev-vdW-DF2": [-3.38, 0.0, 13.0, 13.1, 13.1], "r²SCAN+rVV10": [-3.64, 0.0, 13.0, 13.1, 13.1], "optB88-vdW": [-3.64, 0.0, 13.0, 13.1, 13.1], "RPBE": [-3.36, 0.0, 13.0, 13.1, 13.1], "bonds_at_the_saddle": "Rh–F 1.92 Å, Al–F 3.08 Å", "log10_prefactor": 13.1}, {"step": "RhF6* → RhF5* + F*", "values": "as above"}, {"step": "RhF6* → RhF6(g)", "rev-vdW-DF2": [5.4, 5.4, -41.4, -31.5, -24.6], "r²SCAN+rVV10": [6.0, 6.0, -47.8, -36.8, -29.1], "optB88-vdW": [5.74, 5.74, -45.1, -34.6, -27.2], "RPBE": [4.34, 4.34, -30.2, -22.3, -16.7], "log10_prefactor": 15.9}], "Al(CH3)3*": [{"step": "Al(CH3)3* → Al(CH3)2* + CH3*", "values": "as above"}, {"step": "RhF6* + Al(CH3)3* → Al(CH3)3F* + RhF5*", "values": "as above"}, {"step": "Al(CH3)3* → Al(CH3)3(g)", "rev-vdW-DF2": [1.47, 1.47, 2.9, 5.4, 7.2], "r²SCAN+rVV10": [1.67, 1.67, 0.7, 3.7, 5.7], "optB88-vdW": [1.43, 1.43, 3.3, 5.8, 7.5], "RPBE": [0.42, 0.42, 13.0, 13.1, 13.1], "log10_prefactor": 18.3}], "H2*": [{"step": "H2* → 2 H*", "values": "as above"}, {"step": "H2* → H2(g)", "rev-vdW-DF2": [0.52, 0.52, 9.4, 10.3, 10.9], "r²SCAN+rVV10": [0.71, 0.71, 7.3, 8.5, 9.4], "optB88-vdW": [0.41, 0.41, 10.5, 11.2, 11.6], "RPBE": [0.3, 0.3, 11.7, 12.1, 12.5], "log10_prefactor": 14.8}, {"step": "H2* + F* → HF* + H*", "rev-vdW-DF2": [0.61, 0.66, 5.5, 6.8, 7.7], "r²SCAN+rVV10": [0.73, 0.76, 4.5, 6.0, 7.0], "optB88-vdW": [0.69, 0.74, 4.7, 6.1, 7.1], "RPBE": [0.46, 0.64, 5.9, 7.1, 7.9], "bonds_at_the_saddle": "H–H 1.94 Å, H–F 0.98 Å", "log10_prefactor": 12.7}], "CH3*": [{"step": "CH3* → CH2* + H*", "values": "as above"}, {"step": "CH3* → CH3(g)", "rev-vdW-DF2": [1.93, 1.93, -3.2, 0.2, 2.5], "r²SCAN+rVV10": [1.9, 1.9, -2.9, 0.4, 2.7], "optB88-vdW": [1.83, 1.83, -2.2, 1.0, 3.3], "RPBE": [1.36, 1.36, 2.9, 5.2, 6.8], "log10_prefactor": 17.1}]}, "the_precursor_alone": {"about": "One dose and purge of the precursor on the clean face at 400 °C, in rev-vdW-DF2's simulation.", "gases_given_off_less_taken_up_per_nm2": {"RhF6(g)": -17, "RhF5(g)": 12, "RhF4(g)": 3.1, "AlF(g)": 0.78, "AlF3(g)": 0.56}, "left_on_each_nm2": {"F*": 15, "AlF3*": 4.8, "Rh*": 0.52}, "doubt": "For its gases to leave at 400 °C, the model's crowding has to weaken their binding: RhF5's by at least 4.8 eV and RhF4's by at least 3.9 eV. On a real face they may stay, or react in another way.", "one_of_its_routes": "RhF6(g) → RhF5(g) + F*", "steps": [{"step": "RhF6(g) → RhF6*", "values": "as above"}, {"step": "RhF6* → RhF5* + F*", "values": "as above"}, {"step": "RhF5* → RhF5(g)", "rev-vdW-DF2": [7.18, 7.18, -59.2, -46.0, -36.8], "r²SCAN+rVV10": [7.86, 7.86, -66.5, -52.0, -41.9], "optB88-vdW": [7.57, 7.57, -63.4, -49.5, -39.7], "RPBE": [6.04, 6.04, -47.0, -36.0, -28.2], "log10_prefactor": 17.1}]}, "by_thermodynamics": {"about": "Each reactant's most favourable overall reaction by itself or with the film, whatever its rate, among the calculated solids and this network's gases, by rev-vdW-DF2's free energy at 300 °C.", "RhF6": {"reaction": "2 RhAl(s) + RhF6(g) → 2 AlF3(s) + 3 Rh(s)", "electronic energy, and free energy at 200, 300 and 400 °C with each gas at 1 bar, in eV": {"rev-vdW-DF2": [-16.15, -14.95, -14.73, -14.5], "r²SCAN+rVV10": [-17.1, -15.91, -15.68, -15.45], "optB88-vdW": [-16.87, -15.68, -15.45, -15.22], "RPBE": [-13.9, -12.7, -12.48, -12.25]}, "agreement": "The functionals agree on the sign at 300 °C, where they differ by up to 3.20 eV, or 22% of its mean size."}, "Al(CH3)3": {"reaction": "Al(CH3)3(g) → 1/4 Al4C3(s) + 9/4 CH4(g)", "electronic energy, and free energy at 200, 300 and 400 °C with each gas at 1 bar, in eV": {"rev-vdW-DF2": [-1.58, -1.92, -1.98, -2.05], "r²SCAN+rVV10": [-1.71, -2.04, -2.11, -2.17], "optB88-vdW": [-1.54, -1.87, -1.94, -2.01], "RPBE": [-1.28, -1.62, -1.69, -1.75]}, "agreement": "The functionals agree on the sign at 300 °C, where they differ by up to 0.42 eV, or 22% of its mean size."}, "H2": "none"}, "decomposition_in_the_gas": {"method": "Single points in Gaussian bases in our DFT code, on PBE0-D3(BJ) structures, for the single steps that a search with the learned potential OrbMol-v2 found likeliest. Saddles have transition-state theory's rates, and bonds that break without one a ceiling, from rejoining at every collision. Surfaces, chains and routes of several steps aren't counted, and can be far faster. Against 5 measured rates of silanes' and aluminium alkyls' eliminations at high pressure, the rates were off by a mean factor of 18.1 in ωB97M-V, 19.8 in PBE0-D3(BJ) and 86.0 in r²SCAN-D4. So ωB97M-V missed our pass mark (tenfold, with differences under 50% off and 85% right in sign). No transition metal's rate was checked, nor the slowing at low pressure. These rates aren't in the simulation.", "RhF6": {"fastest_at_400_°C": "RhF6 → RhF5 + F", "doubts": ["The total lacks RhF6 → RhF4 + F2, which has no rate but may be faster."], "log10 of a ceiling on the calculated channels' forward rate per second at 200, 300 and 400 °C": {"ωB97M-V": [-1.2, 1.2, 2.8], "PBE0-D3(BJ)": [-3.8, -0.8, 1.2], "r²SCAN-D4": [-11.2, -6.3, -3.1], "ωB97M(2)": [-4.0, -0.9, 1.1], "CCSD(T)": [-1.9, 0.7, 2.3]}}, "Al(CH3)3": {"fastest_at_400_°C": "Al(CH3)3 → Al(CH3)2 + CH3", "log10 of a ceiling on the calculated channels' forward rate per second at 200, 300 and 400 °C": {"ωB97M-V": [-21.6, -14.8, -9.9], "PBE0-D3(BJ)": [-18.9, -12.6, -8.1], "r²SCAN-D4": [-17.6, -11.4, -7.1], "ωB97M(2)": [-21.1, -14.3, -9.6], "CCSD(T)": [-20.3, -13.7, -9.0]}}, "H2": {"fastest_at_400_°C": "H2 → 2 H", "log10 of a ceiling on the calculated channels' forward rate per second at 200, 300 and 400 °C": {"ωB97M-V": [-39.8, -31.6, -25.8], "PBE0-D3(BJ)": [-38.0, -30.1, -24.5], "r²SCAN-D4": [-39.4, -31.3, -25.6], "ωB97M(2)": [-39.8, -31.6, -25.8], "CCSD(T)": [-40.2, -31.9, -26.1]}}}}, "simulated_growth": {"about": "Simulated every 25 °C. Growth is the metal's atoms a nm² in the last cycle, and counts from 0.15. It's unlimited, as in chemical vapour deposition, if it's over 30 or if a dose of the precursor by itself still deposits over a quarter as much after 200 to 1,900 s of it, on the shared steps, which lack any traps or routes that this cycle's add. That deposit may then still be changing, by tenfold or more. What one reactant deposits otherwise is named at about that share, and etching is a net loss of the metal. Such rates assume an endless supply of gas. Self-limited growth needn't be saturated, since the cycle may clear the residues that stop a reactant by itself. A window is where growth is self-limited, the metal's share of the deposit is within 9 at.% of the film's, the precursor doesn't go on depositing with its residues, and no foreign solid is named. One is named only if it's favoured at the end of every dose (in unlimited growth, of the precursor's), among the elements and the incomplete set of compounds, nearly all binary, that were calculated. The face also has to hold over one atom a nm² of each of its foreign elements, even if only in whole ligands, so a solid may be favoured within a window too. Of several, the one that gains most for each of its atoms is named, though another may be more stable. Where the cycles swing, and no solid passes that test in all of them, one that passes it in over half of them is named. The precursor's part of a deposit is its metal, and that co-reactant's is all the rest. A rise from one length to the next is steep if each usual dose's length adds over 0.15 atoms a nm², and over a quarter of the usual growth. Growth doesn't count as self-limited where that part passes 45 atoms a nm² (80 for the precursor on a metal, with a co-reactant of Si or B, or with one of Al or Zn where the precursor alone deposits under 0.15) with or after a steep rise, even if it then levels off. Where the hundredfold dose gave under 45, but over 13.5 and over 22.5 times the usual growth, a dose 1,000 times as long was run too, which counts only if its own rise is steep. All those runs start from the clean face, which a longer dose can poison sooner, so a rise can be missed. The amounts are given up to 400 °C, and not for the further runs. All four functionals put every checked deposition from a halide, a carbonyl or RuO4 too far uphill, by about half of its enthalpy's mean size, so a lack of growth, or etching, may be false even where they agree.", "doubt": "That rate is an upper bound, and the pressure can be several powers of ten off, so any etching, onset or end of growth there is unsure. Such swings need the model's uniform layer, and may not be real. In rev-vdW-DF2 at 300 to 400 °C a dose converts or removes nearly all of the main solid in the one layer within reach, so with a deeper reach it might go on. Near or below the simulated amounts of F*, DFT's layers rebuild the face or react, so their saturation is unsure, and a real face may go on reacting. Whether rev-vdW-DF2 has a window rests on which adsorbates are assumed to crowd each other.", "rev-vdW-DF2": {"outcomes": {"50 to 100 °C": "self-limited growth, off the film's composition", "125 to 150 °C": "no growth of RhAl, with solid AlF3 favoured", "175 to 200 °C": "self-limited growth, off the film's composition, with solid AlF3 favoured", "250 to 275 °C": "self-limited growth, off the film's composition, with solid AlF3 favoured", "300 °C": "self-limited growth, off the film's composition, with solid AlF3 favoured; a dose converts or removes nearly all of the main solid within reach, so the amounts may depend on that assumed depth", "325 °C": "growth, with solid AlF3 favoured; a dose converts or removes nearly all of the main solid within reach, so the amounts may depend on that assumed depth; the co-reactant by itself, from the clean face, goes on depositing its own metal", "350 to 400 °C": "growth, off the film's composition; a dose converts or removes nearly all of the main solid within reach, so the amounts may depend on that assumed depth; the co-reactant by itself, from the clean face, goes on depositing its own metal", "425 to 475 °C": "the cycles deposit an excess of the co-reactant's metal, off the film's composition; a dose converts or removes nearly all of the main solid within reach, so the amounts may depend on that assumed depth; the co-reactant by itself, from the clean face, goes on depositing its own metal", "500 to 550 °C": "the cycles deposit an excess of the co-reactant's metal, off the film's composition; a dose converts or removes nearly all of the main solid within reach, so the amounts may depend on that assumed depth", "575 to 600 °C": "self-limited growth, off the film's composition; a dose converts or removes nearly all of the main solid within reach, so the amounts may depend on that assumed depth", "625 °C": "growth, off the film's composition; a dose converts or removes nearly all of the main solid within reach, so the amounts may depend on that assumed depth; the deposit rises steeply with a longer dose of Al(CH3)3, to several layers", "650 °C": "growth, off the film's composition; a dose converts or removes nearly all of the main solid within reach, so the amounts may depend on that assumed depth; the co-reactant by itself, from the clean face, goes on depositing its own metal"}, "°C": [200, 250, 300, 350, 400], "Rh in a cycle": [0.017, 0.68, 1.6, 2.5, 4.4, 4.5], "Al in a cycle": [0, 0, 0, 0, 1.1, 17, 20], "Rh from the precursor alone": [0, 0, 0, 0, 0, 0, 0], "atoms from Al(CH3)3 alone, in one dose after a long exposure of the clean face": [0, 0, 0.025, 0.086, 0.56, 3.0, 13], "atoms a nm² in a cycle with longer doses of Al(CH3)3": {"300 °C": {"times as long": [1, 10], "Rh": [2.5, 2.6, 3.6], "Al": [1.1, 3.0, 28]}}}, "r²SCAN+rVV10": {"outcomes": {"50 to 150 °C": "self-limited growth, off the film's composition", "175 to 275 °C": "self-limited growth, off the film's composition, with solid AlF3 favoured", "300 to 325 °C": "self-limited growth, off the film's composition, with solid AlF3 favoured; a dose converts or removes nearly all of the main solid within reach, so the amounts may depend on that assumed depth", "350 °C": "growth, off the film's composition, with solid AlF3 favoured; the co-reactant by itself, from the clean face, goes on depositing its own metal", "375 to 525 °C": "growth, off the film's composition; a dose converts or removes nearly all of the main solid within reach, so the amounts may depend on that assumed depth; the co-reactant by itself, from the clean face, goes on depositing its own metal", "550 °C": "the cycles deposit an excess of the co-reactant's metal, off the film's composition; a dose converts or removes nearly all of the main solid within reach, so the amounts may depend on that assumed depth; the co-reactant by itself, from the clean face, goes on depositing its own metal", "575 to 650 °C": "the cycles deposit an excess of the co-reactant's metal, off the film's composition; a dose converts or removes nearly all of the main solid within reach, so the amounts may depend on that assumed depth"}, "°C": [200, 250, 300, 350, 400], "Rh in a cycle": [5.0, 0.75, 2.0, 2.9, 3.8, 3.2], "Al in a cycle": [0, 0.021, 0, 0, 0.55, 5.9, 5.3], "Rh from the precursor alone": [0, 0, 0, 0, 0, 0, 0], "atoms from Al(CH3)3 alone, in one dose after a long exposure of the clean face": [0, 0, 0, 0.025, 0.18, 1.3, 5.9], "where_the_layer_swings_from_cycle_to_cycle_so_that_the_last_ones'_mean_is_given": "300 to 500 °C"}, "optB88-vdW": {"outcomes": {"50 to 150 °C": "self-limited growth, off the film's composition", "175 to 200 °C": "no growth of RhAl, with solid AlF3 favoured", "225 to 275 °C": "self-limited growth, off the film's composition, with solid AlF3 favoured", "300 to 325 °C": "self-limited growth, off the film's composition, with solid AlF3 favoured; a dose converts or removes nearly all of the main solid within reach, so the amounts may depend on that assumed depth", "350 °C": "self-limited growth, with solid AlF3 favoured; a dose converts or removes nearly all of the main solid within reach, so the amounts may depend on that assumed depth", "375 to 425 °C": "self-limited growth; a dose converts or removes nearly all of the main solid within reach, so the amounts may depend on that assumed depth", "450 °C": "self-limited growth", "475 to 575 °C": "self-limited growth, off the film's composition; a dose converts or removes nearly all of the main solid within reach, so the amounts may depend on that assumed depth", "600 to 625 °C": "growth, off the film's composition; a dose converts or removes nearly all of the main solid within reach, so the amounts may depend on that assumed depth; the deposit rises steeply with a longer dose of Al(CH3)3, to several layers", "650 °C": "growth, off the film's composition; a dose converts or removes nearly all of the main solid within reach, so the amounts may depend on that assumed depth; the co-reactant by itself, from the clean face, goes on depositing its own metal"}, "°C": [200, 250, 300, 350, 400], "Rh in a cycle": [5.0, 4.9, 0.036, 0.95, 2.0, 2.5, 2.9], "Al in a cycle": [0.014, 0.18, -0.062, 0, 0.54, 1.8, 3.0], "Rh from the precursor alone": [0, 0, 0, 0, 0, 0, 0], "atoms from Al(CH3)3 alone, in one dose after a long exposure of the clean face": [0, 0, 0, 0.011, 0.062, 0.027, 0.011], "where_the_layer_swings_from_cycle_to_cycle_so_that_the_last_ones'_mean_is_given": "300 to 425 °C"}, "RPBE": {"outcomes": {"50 to 350 °C": "self-limited growth, off the film's composition", "375 °C": "self-limited growth, off the film's composition; a dose converts or removes nearly all of the main solid within reach, so the amounts may depend on that assumed depth", "400 to 575 °C": "self-limited growth; a dose converts or removes nearly all of the main solid within reach, so the amounts may depend on that assumed depth", "600 to 650 °C": "growth; a dose converts or removes nearly all of the main solid within reach, so the amounts may depend on that assumed depth; the deposit rises steeply with a longer dose of Al(CH3)3, to several layers"}, "°C": [200, 250, 300, 350, 400], "Rh in a cycle": [1.7, 2.5, 3.2, 3.9, 4.2, 4.0, 2.9], "Al in a cycle": [0, 0, 0, 0.0055, 0.038, 0.42, 2.9], "Rh from the precursor alone": [0, 0, 0, 0, 0, 0, 0], "atoms a nm² in a cycle with longer doses of Al(CH3)3": {"375 °C": {"times as long": [1, 10], "Rh": [3.2, 6.5, 11], "Al": [1.2, 7.2, 30]}, "400 °C": {"times as long": [1, 10], "Rh": [2.9, 8.4, 10], "Al": [2.9, 14, 27]}}}, "rev-vdW-DF2, if every adsorbate crowds every other": {"50 to 250 °C": "no growth of RhAl, with solid AlF3 favoured", "275 to 600 °C": "self-limited growth, off the film's composition", "625 to 650 °C": "growth, off the film's composition; the deposit rises steeply with a longer dose of Al(CH3)3, to several layers"}, "rev-vdW-DF2, if a metal atom can join or leave the film with one halogen, as at a kink": {"50 to 100 °C": "self-limited growth, off the film's composition", "125 to 150 °C": "no growth of RhAl, with solid AlF3 favoured", "175 to 200 °C": "self-limited growth, off the film's composition, with solid AlF3 favoured", "250 to 275 °C": "self-limited growth, off the film's composition, with solid AlF3 favoured", "300 °C": "self-limited growth, off the film's composition, with solid AlF3 favoured; a dose converts or removes nearly all of the main solid within reach, so the amounts may depend on that assumed depth", "325 °C": "growth, with solid AlF3 favoured; a dose converts or removes nearly all of the main solid within reach, so the amounts may depend on that assumed depth; the co-reactant by itself, from the clean face, goes on depositing its own metal", "350 to 400 °C": "growth, off the film's composition; a dose converts or removes nearly all of the main solid within reach, so the amounts may depend on that assumed depth; the co-reactant by itself, from the clean face, goes on depositing its own metal", "425 to 475 °C": "the cycles deposit an excess of the co-reactant's metal, off the film's composition; a dose converts or removes nearly all of the main solid within reach, so the amounts may depend on that assumed depth; the co-reactant by itself, from the clean face, goes on depositing its own metal", "500 to 550 °C": "the cycles deposit an excess of the co-reactant's metal, off the film's composition; a dose converts or removes nearly all of the main solid within reach, so the amounts may depend on that assumed depth", "575 to 600 °C": "self-limited growth, off the film's composition; a dose converts or removes nearly all of the main solid within reach, so the amounts may depend on that assumed depth", "625 °C": "growth, off the film's composition; a dose converts or removes nearly all of the main solid within reach, so the amounts may depend on that assumed depth; the deposit rises steeply with a longer dose of Al(CH3)3, to several layers", "650 °C": "growth, off the film's composition; a dose converts or removes nearly all of the main solid within reach, so the amounts may depend on that assumed depth; the co-reactant by itself, from the clean face, goes on depositing its own metal"}}, "one_simulated_cycle": {"about": "Cycle 27 of rev-vdW-DF2's simulation at 225 °C, on each nm². Only the largest amounts are given.", "doses": [{"dose": "RhF6", "gases_given_off_less_taken_up": {"RhF6(g)": -13, "RhF5(g)": 8.8, "RhF4(g)": 1.9, "CH4(g)": 1.7, "C2H2(g)": 0.95, "HF(g)": 0.78, "H2(g)": 0.7}, "left_after_its_purge": {"F*": 16, "AlF3*": 3.8, "Rh*": 0.12}, "change_in_solids": {"Rh(s)": 2.2, "RhAl(s)": 0.32}}, {"dose": "Al(CH3)3", "gases_given_off_less_taken_up": {"Al(CH3)3(g)": -24, "Al(CH3)2F(g)": 15, "CH4(g)": 13, "H2(g)": 11, "Al(CH3)F2(g)": 6.0, "C2H2(g)": 2.3, "CH3(g)": 2.1}, "left_after_its_purge": {"Al(CH3)*": 5.9, "C2*": 4.0, "Rh*": 0.12}, "change_in_solids": {"RhAl(s)": 0.48, "Rh(s)": -0.48}}, {"dose": "H2", "gases_given_off_less_taken_up": {"H2(g)": -9.0, "C2H4(g)": 4.0, "CH4(g)": 2.2}, "left_after_its_purge": {"Al(CH3)*": 3.6}, "change_in_solids": {"RhAl(s)": 1.8, "Rh(s)": -1.7}}]}, "simulated_window_up_to_400_°C": {"rev-vdW-DF2": "225 °C", "r²SCAN+rVV10": "none", "optB88-vdW": "375 to 400 °C", "RPBE": "400 °C", "agreement": "The functionals disagree on whether there is one.", "rev-vdW-DF2, if every adsorbate crowds every other": "none", "rev-vdW-DF2, if the steps whose tops weren't found have no barrier": "225 °C", "rev-vdW-DF2, if a metal atom can join or leave the film with one halogen, as at a kink": "225 °C", "caveat": "Within rev-vdW-DF2's window, a long dose of the precursor by itself favours solid AlF3. It might go on decomposing on that solid, which the model can't show, so a real window may end far lower.", "solids_within_a_cycle": "At 225 °C rev-vdW-DF2 favours solid AlF3 after RhF6, by 2.08 eV an atom; and C after Al(CH3)3, by 1.51 eV an atom; and C after H2, by 0.20 eV an atom. The model keeps such atoms on top, for another dose to remove, so a real film may be less pure, or that solid.", "self-limited growth, without the window's other conditions": {"r²SCAN+rVV10": "50 to 325 °C", "RPBE": "50 to 400 °C"}}}